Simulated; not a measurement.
{"formula": "Eu2(CN2)Cl2", "space_group": "C2/m", "property": "dielectric response", "method": {"name": "r²SCAN finite displacements for the vibrations and the Born charges, by forces and Berry phases, and HSE06 perturbation theory for the electronic permittivity, at 0 K, in its magnetic order", "program": "dft", "known_error": "In our tests of this method on magnetic insulators in which HSE06 gave a value, most of them with a U, the electronic permittivity was typically 5% from the measured one (12 crystals, whose mean errors reached 10%), and the static one typically 7% (15, many measured at room temperature, whose mean errors reached 21%)."}, "notes": ["Perturbation theory here doesn't take r²SCAN with spin, so the electronic permittivity is HSE06's, on the same structure. In our tests HSE06's electronic permittivity was 5% below the measured one in MnO, but 20 and 51% above it in two compounds of Eu.", "The indices and the reflectance, at normal incidence, hold well below the gap and above the vibrations, and the polarisability is by Clausius and Mossotti's relation. A single permittivity is a mean over directions, and the single index and the reflectance follow from the mean electronic permittivity. The principal indices are listed lowest first, and the birefringence is their spread.", "Tensors have x along a and y in the plane of a and b, and a Born tensor is that of the atom at its site's listed position, with a row for each direction of the field.", "The listed frequencies are harmonic, at Γ and transverse, with each degenerate set given once. Stability away from Γ wasn't calculated.", "The remaining notes are on the crystal's structure and ground state.", "r²SCAN can make the volume of a compound of divalent Eu 5% too small.", "r²SCAN puts europium's filled 4f states too high, so the real gap may be much wider than r²SCAN's.", "r²SCAN can choose the wrong magnetic order, or give one to a crystal that really has none."], "caution": "Some of these results are doubtful; see the notes after them.", "values": {"static_permittivity": 7.52, "electronic_permittivity": 3.39, "ionic_permittivity": 4.13, "refractive_index": 1.84, "principal_refractive_indices": [1.757, 1.77, 1.986], "birefringence": 0.23, "reflectance_below_the_gap": 0.088, "electronic_polarisability_Å3_per_formula_unit": 15.2, "static_permittivity_tensor": [[8.5, 0, -0.21], [0, 7.02, 0], [-0.21, 0, 7.04]], "electronic_permittivity_tensor": [[3.9, 0, -0.19], [0, 3.09, 0], [-0.19, 0, 3.18]], "born_charges_e": [{"site": "Eu", "mean": 2.5, "tensor": [[2.64, 0, 0.04], [0, 2.46, 0], [-0.03, 0, 2.4]]}, {"site": "C", "mean": 1.69, "tensor": [[4.83, 0, -1.49], [0, -0.15, 0], [-1.17, 0, 0.38]]}, {"site": "N", "mean": -2.1, "tensor": [[-3.67, 0, 0.68], [0, -1.3, 0], [0.58, 0, -1.32]]}, {"site": "Cl", "mean": -1.24, "tensor": [[-1.38, 0, 0.03], [0, -1.08, 0], [0.03, 0, -1.26]]}], "infrared_active_frequencies_cm-1": [128, 144, 164, 211, 232, 254, 652, 655, 2024], "permittivity_that_each_adds": [0.87, 1.11, 0.98, 0.45, 0.42, 0.15, 0.02, 0.02, 0.12], "other_optical_frequencies_cm-1": [72, 73, 122, 138, 174, 194, 271, 286, 1285], "highest_polar_longitudinal_frequency_cm-1": 2112}, "structure": {"cell": {"a": 9.626, "b": 4.192, "c": 7.188, "beta": 98.31}, "sites": [["Eu", "4i", 0.3185, 0, 0.23], ["C", "2a", 0, 0, 0], ["N", "4i", 0.1158, 0, 0.9466], ["Cl", "4i", 0.3714, 0, 0.6501]], "relaxed_in": "r²SCAN", "starting_structure": "a measured one from the Crystallography Open Database"}, "ground_state": {"method": "r²SCAN", "program": "dft", "energy_above_hull_meV_per_atom": 0, "magnetic_order": "ferromagnetic"}, "notes_on_the_results": {"notes": ["Of the 4.13 that the ions add to the mean permittivity, 1.11 comes from the vibration at 144 cm⁻¹ (kinetic energy 74% Cl and 23% Eu), 0.98 from that at 164 cm⁻¹ (78% Cl and 21% Eu) and 0.87 from that at 128 cm⁻¹ (81% Cl and 19% Eu). The polar vibrations' mean frequency, weighted by what each adds and taken over inverse squares, is 159 cm⁻¹.", "The lowest optical vibration's kinetic energy is 89% Eu, and the highest one's 72% C and 28% N.", "Where the gap without exact exchange is narrow or closed, as it is here, HSE06's electronic permittivity can be far off.", "The structure's symmetry forbids piezoelectricity.", "For comparison, the crystal was relaxed again and calculated wholly in PBEsol, with a U of 8.8 eV on Eu. Its volume there is 1.0% smaller. Its gap on the k-mesh is then 3.60 eV. That gives a mean electronic permittivity of 3.59 and a static one of 7.94, with the lowest vibration at 71 cm⁻¹. That relaxation, and any run in PBEsol with phonons or Berry phases, count in this record's times, but not in its values."]}, "run_times": {"this_property": ["r²SCAN finite-difference Γ-point phonons with their ground state (7 atoms, 180 k-points, spin-polarised): 1.8 min on 16 vCPUs (AMD EPYC).", "r²SCAN single point with Berry-phase polarisation, 15 runs (7 atoms, 486 k-points, spin-polarised): 12 to 34 s each on 16 vCPUs, summing to 5.8 min.", "HSE06 single point (7 atoms, 60 k-points, spin-polarised): 21 s on 16 vCPUs (AMD EPYC).", "HSE06 DFPT permittivity and Born charges with their ground state (7 atoms, 60 k-points, further k-points of its own for the field's response, spin-polarised): 1.8 min on 32 vCPUs (AMD EPYC).", "PBEsol+U single point, 2 runs (7 atoms, spin-polarised): 9 s (72 k-points) and 21 s (288 k-points) on 4 vCPUs (AMD EPYC).", "PBEsol+U relaxation (7 atoms, 72 k-points, spin-polarised, 5 steps): 15 s on 4 vCPUs (AMD EPYC).", "PBEsol+U single point with band energies (7 atoms, 288 k-points, bands at 141 k-points, spin-polarised): 12 s on 16 vCPUs (AMD EPYC).", "PBEsol+U single point with band energies (7 atoms, 288 k-points, bands at 10 k-points, spin-polarised): 22 s on 4 vCPUs (AMD EPYC).", "PBEsol+U DFPT Γ-point phonons, permittivity and Born charges with their ground state (7 atoms, 72 k-points, further k-points of its own for the field's response, spin-polarised): 31 s on 16 vCPUs (AMD EPYC).", "Together these used 3.4 vCPU-hours."]}}